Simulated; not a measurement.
{"formula": "RbK2PtO4", "space_group": "I-4m2", "property": "relaxed structure and formation energy", "method": {"name": "r²SCAN", "program": "dft", "known_error": "On oxides and halides in our tests, it missed measured formation enthalpies by 0.07 eV per atom and volumes by 1% on average. Its competing phases and elements may have used any of our builds. Put on one zero, their energies agreed within 0.13 meV per atom in nine of ten, but about one magnetic run in fifty ended in another state."}, "notes": ["A learned potential took the relaxation's first steps, and DFT finished it. No distortion of lower symmetry was looked for, except any that an order of spins or orbitals brings, so the crystal may be unstable against one.", "The values with spin–orbit coupling rest on a further run, with no atom moved and the spins started along c. All the others leave it out.", "The hull is built from a list of measured and predicted phases of these elements, in the same method. Most of those were relaxed by a learned potential and then loosely by DFT, which in a few left the potential's cell as it was.", "In our tests the cohesive energies of 22 transition metals missed by 0.4 eV per atom on average, and a compound carries its elements' errors in proportion.", "A label such as K1 counts that element's sites, in the structure's order.", "The formation energy is relative to bcc Rb, bcc K, fcc Pt and O₂ molecules.", "Our list of phases has no other structure of this formula, so none was compared.", "Its gap is called direct or indirect in the zone of the magnetic cell, which is twice as large as the crystal's primitive cell and folds its bands.", "With spin–orbit coupling a gap in r²SCAN is usually too narrow, so it needn't be nearer the real one than the gap without.", "The magnetic orders were compared without spin–orbit coupling, which is strong on Pt, and can change which is lowest.", "r²SCAN can choose the wrong magnetic order, or give one to a crystal that really has none."], "caution": "Some of these results are doubtful; see the notes after them.", "values": {"formation_energy_eV_per_atom": -1.223, "energy_above_hull_meV_per_atom": 3, "cohesive_energy_eV_per_atom": 3.66, "band_gap_eV": 0.9, "gap_is_direct": false, "least_direct_gap_eV": 0.95, "density_g_per_cm3": 4.76, "volume_Å3_per_atom": 18.43, "magnetic_order": "antiferromagnetic", "kind_of_order_is_decided_in_this_method": true, "net_moment_μB_per_formula_unit": 0.0, "formation_energy_with_spin_orbit_eV_per_atom": -1.232, "band_gap_with_spin_orbit_eV": 0.8, "dimensions_of_bonding": 3, "is_polar": false, "nearest_neighbours_Å": {"Pt–O": 1.88, "K–O": 2.64, "Rb–O": 2.92}, "neighbours": {"Rb": "8 O at 2.92 Å [distorted RbO₈ cube]", "K1": "8 O at 2.92 Å [distorted KO₈ cube]", "K2": "4 O at 2.64 Å [KO₄ square]", "Pt": "4 O at 1.88 Å [PtO₄ square]", "O": "1 Pt at 1.88 Å, 3 K (1 at 2.64 and 2 at 2.92 Å) and 2 Rb at 2.92 Å"}, "shortest_distances_of_other_pairs_Å": {"Rb–K": 3.61, "K–Pt": 3.61, "Rb–Pt": 3.67, "K–K": 3.67}, "lowest_mixture_of_other_formulas": [{"formula": "K3PtO4", "space_group": "I4/mmm", "share_of_atoms": 0.667, "formation_energy_eV_per_atom": -1.234, "structure_is_from": "Alexandria"}, {"formula": "Rb3PtO4", "space_group": "I4/mmm", "share_of_atoms": 0.333, "formation_energy_eV_per_atom": -1.207, "structure_is_from": "OQMD"}], "energy_above_that_mixture_meV_per_atom": 3}, "structure": {"cell": {"a": 6.392, "c": 7.218}, "sites": [["Rb", "2a", 0, 0, 0], ["K", "2b", 0, 0, 0.5], ["K", "2c", 0, 0.5, 0.25], ["Pt", "2d", 0, 0.5, 0.75], ["O", "8h", 0.2916, 0.7916, 0.25]], "relaxed_in": "r²SCAN", "before_relaxation": {"source": "a calculated one from the Alexandria database", "space_group": "I-4m2", "cell": {"a": 6.486, "c": 7.428}, "sites": [["Rb", "2a", 0, 0, 0], ["K", "2b", 0, 0, 0.5], ["K", "2c", 0, 0.5, 0.25], ["Pt", "2d", 0, 0.5, 0.75], ["O", "8h", 0.2913, 0.7913, 0.25]]}}, "notes_on_the_results": {"notes": ["The relaxed crystal is itself among the listed phases, one from Alexandria.", "Without a U, the gap in r²SCAN of a compound with moments on an open d shell can be several times too narrow."]}, "run_times": {"relaxation_and_ground_state": ["The learned potential PET-MAD, first guess at the structure, which DFT may not use (8 atoms): 12 s on 4 vCPUs (AMD EPYC).", "r²SCAN single point, 8 runs: from 4 s (8 atoms, 5×5×5 k-mesh, light settings) to 30 s (16 atoms, 64 k-points, spin-polarised, light settings) on 4 vCPUs, summing to 97 s.", "r²SCAN single point, 3 runs (spin-polarised, light settings): from 10 s (16 atoms, 64 k-points) to 15 s (32 atoms, 32 k-points) on 16 vCPUs (Intel Xeon), summing to 38 s.", "r²SCAN relaxation (8 atoms, 5×5×5 k-mesh, spin-polarised, 5 steps): 12 s on 4 vCPUs (AMD EPYC).", "r²SCAN single point with band energies, 2 runs (16 atoms, 128 k-points, spin-polarised): 14 s (bands at 13 k-points) and 41 s (bands at 61 k-points) on 16 vCPUs (Intel Xeon).", "r²SCAN single point with band energies (16 atoms, 36 k-points, bands at 11 k-points, spin-polarised): 12 s on 4 vCPUs (AMD EPYC).", "r²SCAN+SOC single point with band energies, 2 runs (16 atoms, 36 k-points): 18 s (bands at 11 k-points) and 19 s (with a search for the band edges over many further k-points) on 16 vCPUs (Intel Xeon).", "Together these used 44 vCPU-minutes."]}}